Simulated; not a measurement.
{"formula": "NaTl2CrF6", "space_group": "Fm-3m", "property": "phonon spectrum", "method": {"name": "harmonic phonons by finite displacements in r²SCAN+U", "program": "The DFT code for the forces and phonopy 4.13 for the interpolation, with our own scripts for the force constants and sums", "known_error": "In our tests of r²SCAN on magnetic insulators, mostly with a U, the highest optical frequency at Γ, without any longitudinal shift, was typically 1% from the measured one and at worst 35% (17 crystals), and the entropy, which lacks the spins' part, up to 22% too low (4)."}, "notes": ["The force constants are from frozen waves at 8 distinct wavevectors, on a superlattice that is at least 23 Å across.", "The LO–TO splitting is from Born charges and ε∞ found by perturbation theory with PBEsol+U, on the crystal as relaxed in PBEsol+U, with a U of 2.8 eV on Cr, so the longitudinal modes and the highest frequency are less sure than the rest.", "The optical frequencies at Γ are without the shift of the longitudinal modes.", "The sums over the modes are given whether or not the crystal survives to each temperature, and leave out anharmonicity, thermal expansion and the spins' part.", "An instability between the calculated wavevectors could be missed, as could a weak one to a uniform strain.", "The Debye temperature is that of a Debye spectrum with the same mean frequency, and can lie far from the usual one, which rests on the sound waves.", "The dispersion's lines are in the reciprocal axes of the conventional cell, and run from Γ up to the wave that doubles the primitive cell. At ζ = 0 the longitudinal modes have their shift for that direction.", "The vibrations are calculated without spin–orbit coupling, which can shift them with such heavy atoms.", "The remaining notes are on the crystal's structure and ground state.", "In our tests on five chlorides and bromides, the gap in r²SCAN with a U was up to 1.5 eV too narrow. We have tested no fluoride, whose gap may be several eV too narrow.", "r²SCAN+U can choose the wrong magnetic order, or give one to a crystal that really has none."], "caution": "The crystal's structure or ground state is in some doubt; see the notes after the results.", "structure": {"cell": {"a": 8.418}, "sites": [["Na", "4a", 0, 0, 0], ["Tl", "8c", 0.25, 0.25, 0.25], ["Cr", "4b", 0.5, 0.5, 0.5], ["F", "24e", 0.2717, 0, 0]], "relaxed_in": "r²SCAN+U (U = 1 eV on Cr)", "starting_structure": "a calculated one from the Open Quantum Materials Database"}, "values": {"has_imaginary_modes": false, "highest_frequency_cm-1": 557, "optical_frequencies_at_gamma_cm-1": [51, 51, 51, 68, 68, 68, 81, 81, 81, 193, 193, 193, 202, 202, 202, 213, 213, 213, 282, 282, 282, 426, 426, 507, 507, 507, 528], "highest_longitudinal_frequency_at_gamma_cm-1": 556, "frequencies_at_zone_boundary_cm-1": {"X": [38, 39, 39, 51, 51, 75, 84, 84, 88, 107, 107, 137, 185, 185, 196, 200, 207, 207, 225, 225, 273, 285, 285, 315, 426, 458, 502, 502, 522, 528], "L": [42, 42, 44, 44, 53, 58, 92, 92, 95, 95, 95, 142, 187, 196, 196, 202, 202, 202, 222, 222, 272, 272, 276, 302, 436, 436, 496, 496, 525, 553]}, "dispersion_cm-1": {"(ζ, 0, 0)": {"ζ = 0": [0, 0, 0, 51, 51, 51, 68, 68, 81, 81, 81, 111, 193, 193, 193, 201, 201, 213, 213, 213, 244, 282, 282, 291, 426, 426, 507, 507, 528, 556], "ζ = 1/2": [30, 30, 45, 51, 51, 56, 73, 73, 84, 96, 96, 141, 190, 190, 196, 204, 204, 212, 219, 219, 244, 284, 284, 302, 426, 439, 505, 505, 525, 549], "ζ = 1": [38, 39, 39, 51, 51, 75, 84, 84, 88, 107, 107, 137, 185, 185, 196, 200, 207, 207, 225, 225, 273, 285, 285, 315, 426, 458, 502, 502, 522, 528]}, "(ζ, ζ, 0)": {"ζ = 0": [0, 0, 0, 51, 51, 51, 68, 68, 81, 81, 81, 111, 193, 193, 193, 201, 201, 213, 213, 213, 244, 282, 282, 291, 426, 426, 507, 507, 528, 556], "ζ = 1/2": [36, 41, 45, 45, 55, 60, 87, 91, 95, 98, 101, 130, 189, 194, 195, 201, 203, 205, 221, 240, 246, 272, 293, 302, 435, 436, 496, 508, 524, 543], "ζ = 1": [38, 39, 39, 51, 51, 75, 84, 84, 88, 107, 107, 137, 185, 185, 196, 200, 207, 207, 225, 225, 273, 285, 285, 315, 426, 458, 502, 502, 522, 528]}, "(ζ, ζ, ζ)": {"ζ = 0": [0, 0, 0, 51, 51, 51, 68, 68, 81, 81, 81, 111, 193, 193, 193, 201, 201, 213, 213, 213, 244, 282, 282, 291, 426, 426, 507, 507, 528, 556], "ζ = 1/4": [29, 29, 49, 49, 49, 51, 77, 77, 88, 91, 91, 119, 190, 194, 194, 202, 202, 218, 218, 221, 251, 277, 277, 299, 430, 430, 502, 502, 527, 557], "ζ = 1/2": [42, 42, 44, 44, 53, 58, 92, 92, 95, 95, 95, 142, 187, 196, 196, 202, 202, 202, 222, 222, 272, 272, 276, 302, 436, 436, 496, 496, 525, 553]}}, "density_of_states": {"bin_width_cm-1": 40, "percent_of_modes": [6, 15, 16, 3, 11, 15, 6, 7, 0, 0, 5, 2, 7, 7]}, "mean_frequency_cm-1": 219, "mean_frequency_by_element_cm-1": {"Na": 204, "Tl": 49, "Cr": 334, "F": 259}, "debye_temperature_of_the_mean_frequency_K": 421, "widest_gap_cm-1": 111, "branch_groups": [{"branches": 12, "range_cm-1": [0, 147], "kinetic_energy_percent": {"Tl": 50, "F": 41}}, {"branches": 12, "range_cm-1": [185, 315], "kinetic_energy_percent": {"F": 71, "Na": 23}}, {"branches": 2, "range_cm-1": [426, 458], "kinetic_energy_percent": {"F": 99}}, {"branches": 4, "range_cm-1": [496, 557], "kinetic_energy_percent": {"F": 66, "Cr": 34}}], "zero_point_energy_meV_per_atom": 40.8, "vibrational_free_energy_meV_per_atom": {"50 K": 40, "100 K": 35, "200 K": 16, "298 K": -14, "600 K": -144, "1000 K": -375}, "vibrational_entropy_J_per_K_mol_atoms": {"50 K": 5.4, "100 K": 12.7, "200 K": 24.3, "298 K": 32.7, "600 K": 48.9, "1000 K": 61.4}, "isochoric_heat_capacity_J_per_K_mol_atoms": {"50 K": 7.7, "100 K": 13.6, "200 K": 19.6, "298 K": 22.0, "600 K": 24.1, "1000 K": 24.6}, "isochoric_specific_heat_at_298_K_J_per_g_K": 0.369, "mean_on_site_force_constant_N_per_m": {"Na": 59, "Tl": 35, "Cr": 441, "F": 100}, "rms_displacement_along_one_axis_at_298_K_Å": {"Na": 0.111, "Tl": 0.137, "Cr": 0.088, "F": 0.135}, "rms_displacement_along_one_axis_at_0_K_Å": {"Na": 0.063, "Tl": 0.043, "Cr": 0.041, "F": 0.07}}, "ground_state": {"method": "r²SCAN+U", "program": "dft", "energy_above_hull_meV_per_atom": 0, "magnetic_order": "ferromagnetic", "kind_of_order_is_decided_in_this_method": false}, "notes_on_the_results": {"notes": ["The zone's boundary is listed only where a wave doubles the cell. The softest mode there has 100% of its kinetic energy on Tl, and moves the atoms mostly along the wavevector. Tl moves furthest.", "The forces are those of its calculated ferromagnetic order at 0 K.", "The remaining notes are on the crystal's structure and ground state.", "The magnetic order is undecided, since the lowest states are too close to rank with confidence.", "The gap depends on the order: in r²SCAN+U and on the same k-points, another state, with opposed spins and no net moment, has a gap that is 0.17 eV wider."]}, "run_times": {"this_property": ["r²SCAN+U single point, 5 runs (10 atoms, 4×4×4 k-mesh, spin-polarised): 15 to 40 s each on 4 vCPUs (AMD EPYC), summing to 2.2 min.", "r²SCAN+U single point, 35 runs (spin-polarised): from 9 s (20 atoms, 32 k-points) to 61 s (40 atoms, 16 k-points) on 16 vCPUs, summing to 19 min.", "PBEsol+U single point (10 atoms, 4×4×4 k-mesh, spin-polarised): 7 s on 4 vCPUs (AMD EPYC).", "PBEsol+U relaxation, 2 runs (10 atoms, spin-polarised): 8 s (4×4×4 k-mesh, 5 steps) and 14 s (7×7×7 k-mesh, 2 steps) on 4 vCPUs (AMD EPYC).", "PBEsol+U single point with band energies, 2 runs (10 atoms, 7×7×7 k-mesh, spin-polarised): 7 s (bands at 11 k-points) and 10 s (bands at 33 k-points) on 4 vCPUs (AMD EPYC).", "PBEsol+U DFPT permittivity and Born charges with their ground state (10 atoms, 4×4×4 k-mesh, further k-points of its own for the field's response, spin-polarised): 19 s on 4 vCPUs (AMD EPYC).", "phonopy, phonon spectrum and thermal properties from given force constants (10 atoms): 2 s on 4 vCPUs (AMD EPYC).", "phonopy, phonon density of states from given force constants (10 atoms): 3 s on 4 vCPUs (AMD EPYC).", "phonopy, phonon dispersion from given force constants (10 atoms): 2 s on 4 vCPUs (AMD EPYC).", "Together these used 5.3 vCPU-hours."]}}